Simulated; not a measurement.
{"material": "amorphous SiO₂/largely crystalline HfO₂ with an oxide layer of 50% Dy and 50% Lu", "family": "dipole layers between amorphous silica and largely crystalline hafnia", "design": {"dopant": "Lu", "codopant": "Dy", "share": 50}, "added_cations_1e14_per_cm2": {"Dy": 3.63, "Lu": 3.63}, "method": "Learned potentials made this structure. NEP89 quenched the two films, and PET-MAD relaxed them, and then, with every mass set to 25 u, melted the middle of the stack at 5000 K, held it at 3200 K for 4.5 ps, cooled it to 1400 K in 9 ps and then to 100 K, and relaxed it. r²SCAN in our DFT code at 500 eV (PAW, Γ point, dipole correction) then relaxed it for up to 12 steps, towards 0.12 eV/Å. Atoms tagged 0 stayed where the potentials put them, and those tagged 2 moved as one body. The undoped stacks' and crystalline oxides' values were calculated beforehand in our DFT code, with the same PAW files. A threshold shift is the vacuum step of a blank, which is the same stack with a layer of HfO₂, less this stack's. The learned potential is poor for open 4f shells, so it melted Y in place of Dy, and only the DFT relaxation tells the two apart. There Dy is trivalent, with its 4f electrons held in the core, so their levels are left out of the gap.", "check_against_measurements": "This method missed its check: for six elements, differences between mean shifts were 0.32 V off, where 0.25 was allowed and predicting no change gives 0.44. That supports a large change's direction, and not its size. The other quantities are unchecked. Measured with Dy alone, in other stacks: about −0.25 V from a 1 nm cap, of which an unknown share reached the interface (Van Elshocht et al., Journal of Vacuum Science and Technology B 27, 209, 2009). No measured shift was compared for Lu.", "limits": "There is no silicon channel, gate metal or fixed charge, and the layer was put at the interface by hand. The potentials have no explicit long-range electrostatics. PET-MAD's energies favour large dipoles more than r²SCAN's do, so it probably exaggerates differences between layers. The slab's free faces can set its gap. The melt's height is fixed by an assumed volume for each oxide, which the added thickness mostly repeats.", "note": "This is one small glass. Its step scatters from glass to glass by 0.6 to 1.2 V, depending on the layer, so only the mean of many is a prediction. A state's shares are as our DFT code divides it among the atoms, and another division would give other shares.", "caution": "Some of these results are doubtful; see the notes after them.", "zero_of_the_shifts": "The blank only adds HfO₂ to HfO₂, which should shift nothing, yet its vacuum step lies 0.26 ± 0.05 V from that of the stack with no layer, for an unknown cause. So the zero of these shifts is unsure by about that much, and those from the blank were mostly more negative than the measured ones.", "threshold_shift_of_all_cells_V": {"mean": -0.386, "standard_error": 0.072, "cells": 128, "mean_from_the_stack_with_no_layer": -0.121}, "r2SCAN": {"vacuum_step_hafnia_less_silica_eV": -2.156, "slab_gap_eV": 3.519, "highest_filled_state_shares": {"Si": 0.04, "O": 0.94, "Hf": 0.0, "Dy": 0.01, "Lu": 0.01}, "lowest_empty_state_shares": {"Si": 0.0, "O": 0.4, "Hf": 0.6, "Dy": 0.0, "Lu": 0.0}, "threshold_shift_V": 1.535, "largest_force_left_eV_per_angstrom": 0.075, "dopants": {"Dy": {"effective_coordination_number": 6.02, "oxygen_bond_angstrom": 2.311, "share_of_its_oxygens_on_Si": 0.77, "share_of_its_oxygens_on_Hf": 0.32}, "Lu": {"effective_coordination_number": 5.67, "oxygen_bond_angstrom": 2.229, "share_of_its_oxygens_on_Si": 0.59, "share_of_its_oxygens_on_Hf": 0.5}}, "Si_O_Si_bridges": 39, "oxygens_on_one_Si": 18, "O_O_bonds": 0}, "structure_from_the_learned_potentials": {"cell_angstrom": [10.5, 10.5, 30.0], "elements": "Si O O Si Si O O O O Si O O O Si O Si O Si O O O O Si O Si Si Si Si O O Si O O O Si Si Si Si O O O O Si O O O Si O O O O O O O O Si O O O O O O O O O Si O Si O Si O Si O O O Hf O O Hf O Hf Hf Hf O O Hf Hf O Hf O O O Hf O Hf O O O O O Hf Hf O O Hf O Hf O O O O O O Hf Hf O O Hf O O O O O Hf O Hf O O O Hf O Hf O O O Hf Hf O O Hf O O O O Dy Dy O Dy O O O O Lu O O O O Lu O O Lu Dy Lu O", "tags": "01111010111010101101110001110011001101001000010100111111110111100010000121221121212121122221121111212221221111211112212212112222221221121211212111111111111111111111", "positions_angstrom": [[6.169, 8.598, 8.833], [1.436, 10.258, 14.365], [9.86, 3.172, 10.095], [8.529, 0.664, 11.916], [7.595, 3.462, 12.888], [3.147, 6.063, 7.074], [1.707, 5.896, 14.288], [7.966, 6.501, 6.331], [5.535, 8.171, 10.247], [8.531, 7.203, 15.92], [7.635, 2.08, 12.114], [3.481, 0.656, 8.494], [7.059, 3.957, 18.729], [1.668, 5.991, 7.764], [5.645, 5.816, 11.22], [1.436, 3.488, 6.465], [4.09, 0.11, 14.591], [2.821, 9.562, 14.712], [7.749, 8.847, 9.025], [0.383, 3.646, 12.638], [4.947, 1.343, 10.497], [1.98, 7.065, 11.826], [9.06, 3.06, 6.811], [9.16, 4.525, 7.455], [2.323, 1.757, 8.682], [10.034, 4.135, 11.354], [4.999, 4.881, 12.332], [0.95, 6.893, 10.565], [2.502, 4.258, 5.452], [5.231, 5.897, 5.674], [8.782, 7.808, 9.803], [8.601, 4.525, 12.137], [0.892, 1.212, 9.203], [1.892, 6.64, 9.244], [6.297, 7.317, 11.415], [8.572, 2.001, 15.416], [6.396, 6.218, 6.818], [3.9, 8.04, 16.821], [6.425, 4.864, 7.755], [9.197, 1.808, 7.844], [7.941, 5.845, 15.235], [5.918, 7.503, 7.674], [6.14, 3.351, 7.178], [2.119, 2.193, 7.129], [5.834, 2.175, 8.248], [2.885, 2.835, 9.741], [3.899, 4.96, 6.101], [5.174, 8.211, 15.931], [10.445, 3.09, 5.87], [4.702, 3.563, 6.429], [3.07, 8.194, 13.888], [2.755, 1.472, 12.032], [0.102, 5.56, 10.897], [7.864, 0.659, 14.935], [7.91, 8.6, 15.437], [3.706, 2.273, 11.056], [4.187, 3.654, 11.744], [8.993, 0.748, 10.314], [7.493, 2.953, 6.296], [3.988, 5.731, 13.343], [7.891, 7.19, 11.01], [10.319, 8.092, 10.414], [2.216, 4.397, 17.211], [9.209, 6.753, 8.662], [0.376, 6.528, 6.844], [5.028, 0.92, 8.912], [5.995, 7.8, 12.884], [9.854, 1.72, 9.326], [5.696, 10.062, 8.412], [9.309, 6.097, 7.214], [1.32, 4.409, 7.825], [2.633, 6.746, 13.284], [7.401, 10.129, 22.73], [2.764, 9.23, 16.361], [2.147, 2.393, 24.496], [5.651, 3.765, 23.021], [8.163, 2.56, 16.834], [8.874, 6.957, 17.467], [3.903, 6.348, 24.123], [4.078, 8.496, 18.462], [2.151, 3.763, 23.023], [3.997, 1.583, 16.05], [9.15, 9.015, 23.023], [8.796, 1.288, 19.683], [5.653, 5.203, 24.547], [0.936, 2.836, 16.599], [0.224, 7.413, 20.413], [7.399, 7.603, 22.539], [0.403, 6.35, 24.123], [0.398, 7.602, 22.539], [9.15, 7.644, 24.496], [7.416, 9.213, 18.912], [5.559, 10.14, 18.951], [5.652, 10.453, 24.546], [2.141, 4.355, 19.192], [0.638, 0.349, 19.754], [9.178, 3.515, 20.941], [0.437, 8.442, 18.686], [2.148, 7.643, 24.498], [2.926, 6.765, 16.748], [2.15, 9.014, 23.024], [7.402, 6.35, 24.122], [3.895, 7.602, 22.54], [2.344, 1.366, 17.231], [0.401, 1.1, 24.121], [0.401, 10.128, 22.733], [0.124, 2.14, 20.393], [5.557, 8.907, 20.863], [5.194, 0.565, 17.283], [3.636, 0.322, 19.705], [0.397, 2.351, 22.537], [3.506, 5.738, 19.896], [6.002, 1.233, 20.084], [7.52, 7.693, 20.396], [7.458, 2.72, 20.245], [9.151, 10.453, 24.547], [3.894, 2.351, 22.537], [5.319, 4.884, 19.079], [0.402, 4.879, 22.734], [2.151, 10.452, 24.547], [2.124, 3.094, 20.843], [5.648, 2.395, 24.492], [8.971, 6.438, 20.431], [3.98, 7.605, 20.428], [2.154, 5.202, 24.548], [3.901, 1.101, 24.121], [9.148, 2.395, 24.492], [3.901, 4.878, 22.733], [5.648, 7.644, 24.495], [9.151, 3.765, 23.021], [5.909, 6.558, 20.001], [7.402, 1.101, 24.119], [3.9, 10.127, 22.733], [10.051, 10.315, 17.06], [5.063, 3.216, 15.752], [5.65, 9.015, 23.022], [4.12, 2.077, 20.475], [7.396, 2.354, 22.536], [5.614, 3.617, 20.923], [9.4, 9.98, 18.838], [9.152, 5.203, 24.547], [10.214, 1.835, 15.253], [7.402, 4.88, 22.731], [0.885, 5.879, 19.288], [9.736, 9.883, 14.895], [6.295, 9.4, 14.229], [8.222, 3.305, 14.402], [9.996, 5.265, 14.174], [2.377, 2.812, 15.086], [5.236, 5.363, 17.183], [6.197, 4.202, 13.207], [3.966, 3.282, 18.913], [3.584, 4.903, 15.663], [7.628, 9.957, 12.421], [0.578, 3.03, 18.678], [9.243, 8.948, 20.842], [10.424, 4.548, 16.097], [2.063, 10.072, 18.4], [10.076, 7.358, 15.211], [9.892, 0.697, 12.818], [1.205, 1.749, 13.337], [0.607, 6.485, 17.119], [6.968, 4.256, 16.407], [2.175, 8.395, 20.819]]}, "structure_after_r2SCAN": {"cell_angstrom": [10.5, 10.5, 30.0], "elements": "Si O O Si Si O O O O Si O O O Si O Si O Si O O O O Si O Si Si Si Si O O Si O O O Si Si Si Si O O O O Si O O O Si O O O O O O O O Si O O O O O O O O O Si O Si O Si O Si O O O Hf O O Hf O Hf Hf Hf O O Hf Hf O Hf O O O Hf O Hf O O O O O Hf Hf O O Hf O Hf O O O O O O Hf Hf O O Hf O O O O O Hf O Hf O O O Hf O Hf O O O Hf Hf O O Hf O O O O Dy Dy O Dy O O O O Lu O O O O Lu O O Lu Dy Lu O", "tags": "01111010111010101101110001110011001101001000010100111111110111100010000121221121212121122221121111212221221111211112212212112222221221121211212111111111111111111111", "positions_angstrom": [[6.169, 8.598, 8.833], [1.517, 10.258, 14.265], [9.867, 3.182, 10.059], [8.564, 0.655, 11.876], [7.636, 3.455, 12.839], [3.147, 6.063, 7.074], [1.779, 5.921, 14.28], [7.966, 6.501, 6.331], [5.538, 8.18, 10.249], [8.647, 7.242, 15.819], [7.654, 2.056, 12.096], [3.481, 0.656, 8.494], [7.234, 4.02, 18.58], [1.668, 5.991, 7.764], [5.67, 5.806, 11.146], [1.436, 3.488, 6.465], [4.182, 0.125, 14.463], [2.914, 9.584, 14.6], [7.749, 8.847, 9.025], [0.432, 3.653, 12.573], [4.982, 1.335, 10.492], [1.983, 7.082, 11.812], [9.06, 3.06, 6.811], [9.16, 4.525, 7.455], [2.323, 1.757, 8.682], [10.06, 4.147, 11.307], [5.047, 4.876, 12.269], [0.952, 6.918, 10.551], [2.502, 4.258, 5.452], [5.231, 5.897, 5.674], [8.786, 7.816, 9.793], [8.632, 4.513, 12.085], [0.892, 1.212, 9.203], [1.892, 6.64, 9.244], [6.313, 7.306, 11.391], [8.674, 1.994, 15.332], [6.396, 6.218, 6.818], [4.044, 8.083, 16.706], [6.425, 4.864, 7.755], [9.197, 1.808, 7.844], [8.063, 5.874, 15.151], [5.918, 7.503, 7.674], [6.14, 3.351, 7.178], [2.119, 2.193, 7.129], [5.834, 2.175, 8.248], [2.912, 2.838, 9.722], [3.899, 4.96, 6.101], [5.333, 8.26, 15.854], [10.445, 3.09, 5.87], [4.702, 3.563, 6.429], [3.165, 8.194, 13.818], [2.805, 1.453, 11.994], [0.105, 5.587, 10.889], [7.96, 0.673, 14.823], [8.002, 8.611, 15.304], [3.743, 2.269, 11.027], [4.234, 3.642, 11.709], [8.989, 0.738, 10.279], [7.493, 2.953, 6.296], [4.025, 5.727, 13.266], [7.902, 7.182, 10.992], [10.319, 8.111, 10.413], [2.318, 4.456, 17.064], [9.209, 6.753, 8.662], [0.376, 6.528, 6.844], [5.028, 0.92, 8.912], [6.022, 7.759, 12.87], [9.854, 1.72, 9.326], [5.696, 10.062, 8.412], [9.309, 6.097, 7.214], [1.32, 4.409, 7.825], [2.68, 6.755, 13.24], [7.596, 10.141, 22.572], [2.892, 9.253, 16.248], [2.342, 2.405, 24.337], [5.847, 3.777, 22.862], [8.273, 2.54, 16.755], [9.039, 7.037, 17.357], [4.098, 6.36, 23.965], [4.223, 8.551, 18.338], [2.346, 3.775, 22.864], [4.089, 1.606, 15.909], [9.346, 9.027, 22.864], [8.981, 1.346, 19.507], [5.849, 5.215, 24.388], [1.048, 2.871, 16.489], [0.415, 7.474, 20.239], [7.595, 7.615, 22.38], [0.598, 6.362, 23.965], [0.593, 7.614, 22.38], [9.346, 7.656, 24.338], [7.587, 9.281, 18.764], [5.732, 10.185, 18.79], [5.848, 10.465, 24.387], [2.308, 4.418, 19.04], [0.802, 0.399, 19.587], [9.359, 3.546, 20.797], [0.62, 8.504, 18.518], [2.343, 7.655, 24.34], [3.099, 6.794, 16.637], [2.345, 9.026, 22.866], [7.598, 6.362, 23.964], [4.091, 7.614, 22.381], [2.467, 1.409, 17.134], [0.596, 1.112, 23.962], [0.596, 10.139, 22.574], [0.301, 2.178, 20.241], [5.748, 8.952, 20.717], [5.293, 0.581, 17.132], [3.826, 0.369, 19.589], [0.592, 2.363, 22.378], [3.685, 5.789, 19.754], [6.182, 1.298, 19.88], [7.708, 7.744, 20.22], [7.648, 2.762, 20.066], [9.346, 10.465, 24.388], [4.09, 2.363, 22.379], [5.494, 4.937, 18.94], [0.598, 4.891, 22.575], [2.347, 10.464, 24.388], [2.308, 3.161, 20.7], [5.844, 2.406, 24.333], [9.163, 6.501, 20.27], [4.171, 7.646, 20.278], [2.349, 5.214, 24.389], [4.097, 1.112, 23.963], [9.343, 2.406, 24.334], [4.096, 4.89, 22.574], [5.844, 7.656, 24.336], [9.346, 3.777, 22.862], [6.088, 6.621, 19.836], [7.597, 1.113, 23.961], [4.096, 10.139, 22.574], [10.128, 10.338, 16.866], [5.171, 3.223, 15.644], [5.846, 9.027, 22.864], [4.303, 2.136, 20.305], [7.592, 2.366, 22.377], [5.8, 3.658, 20.768], [9.567, 10.032, 18.661], [9.347, 5.215, 24.388], [10.312, 1.875, 15.154], [7.597, 4.892, 22.572], [1.077, 5.954, 19.126], [9.804, 9.862, 14.715], [6.364, 9.421, 14.141], [8.286, 3.316, 14.346], [10.067, 5.28, 14.089], [2.476, 2.829, 14.972], [5.383, 5.39, 17.051], [6.246, 4.212, 13.152], [4.13, 3.342, 18.751], [3.722, 4.924, 15.545], [7.714, 9.911, 12.369], [0.739, 3.097, 18.556], [9.426, 8.992, 20.689], [10.51, 4.572, 16.01], [2.264, 10.096, 18.301], [10.171, 7.389, 15.069], [9.945, 0.716, 12.739], [1.26, 1.767, 13.284], [0.777, 6.52, 16.934], [7.099, 4.261, 16.287], [2.364, 8.457, 20.675]]}, "notes_on_the_results": {"known_limit": "Where our DFT code holds a lanthanide's 4f shell in the core, it uses pslibrary's PAW files with an added f projector. That projector was set by agreement with VASP, so a repeat in VASP isn't wholly independent. "}, "run_times": ["melt and quench of 2 cells with the learned potential PET-MAD, 64 runs (164 atoms): 3,044 to 5,144 s each on 4 vCPUs (AMD EPYC).", "r²SCAN relaxation in our DFT code, 128 runs (164 atoms): 127 to 1,263 s each on 16 vCPUs (AMD EPYC, Intel Xeon).", "HSE06 single point in our DFT code, 4 runs (164 atoms): 567 to 900 s each on 16 vCPUs (AMD EPYC)."]}